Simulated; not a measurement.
{"property": "migration barrier of a dopant or an impurity", "host": "CaF2", "host_structure": "fluorite-type", "guest": "Ge", "defect": "interstitial Ge", "charge": 2, "unpaired_electrons": 0, "choice_of_charge": "A rough first look in r²SCAN tried the charges +4, +2 and 0. This one was taken as the lowest of those over part of the gap. It needn't be the stable one at a given Fermi level.", "definition": "The highest point of the lowest path that was found on which the guest can travel without end in at least one direction, counted from the defect's lowest form (a form is a relaxed local minimum), at a fixed charge and spin. As for diffusion in equilibrium, the path needn't pass through that form, though a guest that starts there has to get out of it first. The guest may take a host atom's site while that atom stays beside it (within 3.3 Å for the lowest form, unless the path has a lower one, and about 4.7 Å on the way, or 0.3 Å more in the larger cell). It leaves out the energy to form the defect, and any trapping at others.", "method": "Plane-wave PAW DFT in our DFT code, on the host's r²SCAN lattice, with the supercell fixed and all atoms free. Forms were relaxed from many starts and joined by climbing-image elastic bands, in r²SCAN at 420 eV, in 81 sites with one mean-value k-point. The search then went on from its low forms and hops in 324 sites with the Γ point. In all it took 174 relaxations and 137 bands in r²SCAN. r²SCAN's barrier is from single points on the deciding structures, at 520 eV with one mean-value k-point. HSE06's adds to each of those the change from r²SCAN to HSE06 in the 81-site cell, where both relaxed the forms and the bands. HSE06 had no search of its own. The barrier has no spin polarisation. Single points at 420 eV, with the searches' k-points, then tested the lowest form and the highest saddle against r²SCAN's triplet and, if that lay under 2.5 eV above, against a start with opposite spins. Warnings about magnetism can come from those. A charged cell has a uniform background, and no correction, which would nearly cancel in a barrier. There is no zero-point, thermal, spin–orbit or added dispersion term.", "known_errors": "Against measured barriers of interstitials, r²SCAN missed 13 in covalent semiconductors, mostly silicon, by 0.11 eV on average (at worst 0.75 too low); 5 of H, Li and He in TiO₂, SnO₂ and In₂O₃ by 0.42 eV on average (at worst 1.15 too low); and 10 loosely measured ones, most in nitrides, by 0.43 eV on average (at worst 1.15 too low). HSE06 did about as well. None was of a halogen or in HfO₂, ZrO₂ or Al₂O₃, and a measured barrier can include trapping or be along a harder direction. The search can miss a lower form or path. A second one, with other random starts and twice the effort, moved 3 of 97 barriers by over 0.1 eV. VASP, on the same structures, came within 0.02 eV of 18 r²SCAN barriers of closed-shell defects in hosts with a gap, on average, and 0.11 at worst.", "doubts": ["Some of these results are doubtful; see the notes after them."], "migration_barrier_eV": {"r2SCAN": 2.0, "HSE06": 1.93}, "r2SCAN_barrier_is_for_travel": "in all three dimensions", "directions": {"about": "These are r²SCAN's as relaxed, and those by extent count from form A. Directions and planes are in the conventional cell, and stand for their equivalents, which together may span more dimensions than one path does. All but the lowest had a lighter search, and so are upper bounds.", "r2SCAN_barriers_by_extent_of_travel_eV": {"in all three dimensions": 2.0}, "if_it_never_rests_on_a_host_site": {"r2SCAN_barrier_eV": 1.65, "from_a_form_whose_r2SCAN_energy_is_eV": 0.35, "which_is": "Ge between the sites. Nearest to the guest are 4 F at 2.07 to 2.08 Å and 4 F at 2.54 to 2.55 Å."}}, "path": {"about": "Structures and energies here are r²SCAN's as relaxed, before the final single points, and energies count from form A. A letter stands for all of a form's copies by symmetry, and a hop may be taken either way. Up to five of the lowest forms are listed, with those on the path. Other atoms than those named may lie well off their sites.", "forms": {"A": {"r2SCAN_energy_eV": 0.0, "is": "Ge 0.5 Å from a site of Ca, with a displaced Ca atom 3.0 Å from it. Nearest to the guest are 4 F at 2.01 Å."}, "B": {"r2SCAN_energy_eV": 0.35, "is": "Ge between the sites. Nearest to the guest are 4 F at 2.07 to 2.08 Å and 4 F at 2.54 to 2.55 Å."}, "C": {"r2SCAN_energy_eV": 0.71, "is": "Ge 0.7 Å from a site of Ca, with a displaced F atom 1.8 Å from it, and a host atom on another element's site. Nearest to the guest are 1 F at 1.84 Å and 4 F at 2.07 to 2.10 Å."}, "D": {"r2SCAN_energy_eV": 0.98, "is": "Ge 0.8 Å from a site of Ca, with a displaced Ca atom 3.2 Å from it. Nearest to the guest are 5 F at 1.89 to 2.28 Å."}, "E": {"r2SCAN_energy_eV": 1.91, "is": "Ge 0.7 Å from a site of F, with a displaced F atom 1.8 Å from it. Nearest to the guest are 1 F at 1.78 Å and 3 F at 2.03 to 2.05 Å."}}, "hops": [{"hop": 1, "between": ["B", "A"], "largest_moves": "Ge by 2.2 Å and Ca by 2.2 Å", "r2SCAN_energies_along_it_eV": [0.35, 0.36, 0.5, 1.15, 1.4, 1.54, 1.51, 1.78, 0.67, 0.0]}, {"hop": 2, "between": ["B", "B"], "largest_moves": "Ge by 3.5 Å", "r2SCAN_energies_along_it_eV": [0.35, 0.47, 1.32, 1.88, 2.0, 1.98, 1.87, 1.27, 0.46, 0.35], "is_the_highest": true}], "a_sequence_of_hops_that_repeats": [1, 2, 1], "at_the_highest_saddle": "Nearest to the guest are 3 F at 1.86 to 1.90 Å and 1 F at 2.31 Å."}, "r2SCAN_as_relaxed_by_sites_in_the_supercell_eV": {"81": 2.3, "324": 2.0, "81, for the larger cell's form and saddle": 2.35}, "structures": {"about": "The cells are the host's r²SCAN ones. The atoms are those within 4.5 Å of the guest, in Å from it, as r²SCAN relaxed them. The saddle needn't lie beside the lowest form.", "space_group": "Fm-3m (225)", "conventional_cell_ang": [[5.439, 0.0, 0.0], [0.0, 5.439, 0.0], [0.0, 0.0, 5.439]], "supercell_ang": [[0.0, 0.0, 16.316], [16.316, 0.0, 0.0], [0.0, 16.316, 0.0]], "lowest_form": ["Ge 0.00 0.00 0.00", "F 0.90 1.27 -1.27", "F 0.90 1.27 1.27", "F 0.90 -1.27 1.27", "F 0.90 -1.27 -1.27", "F -2.01 1.44 1.44", "F -2.01 1.44 -1.44", "F -2.01 -1.45 1.44", "F -2.01 -1.44 -1.44", "Ca -2.96 0.00 0.00", "Ca 2.31 2.79 0.00", "Ca 2.31 0.00 2.79", "Ca 2.31 0.00 -2.79", "Ca 2.31 -2.79 0.00", "Ca -0.51 2.75 2.75", "Ca -0.51 2.75 -2.76", "Ca -0.51 -2.76 2.75", "Ca -0.52 -2.76 -2.75", "F 3.58 1.37 1.37", "F 3.58 1.37 -1.37", "F 3.58 -1.37 1.37", "F 3.58 -1.37 -1.37", "F 0.88 4.02 1.36", "F 0.88 4.02 -1.36", "F 0.88 1.36 4.02", "F 0.88 -1.36 4.02", "F 0.88 1.36 -4.03", "F 0.88 -1.36 -4.03", "F 0.88 -4.03 1.36", "F 0.88 -4.03 -1.36", "Ca -3.23 2.99 0.00", "Ca -3.23 0.00 2.99", "Ca -3.23 0.00 -3.00", "Ca -3.23 -3.00 0.00"], "highest_saddle": ["Ge 0.00 0.00 0.00", "F 0.34 -0.65 -1.70", "F -0.26 1.74 -0.69", "F -1.83 -0.24 -0.46", "F -0.75 0.29 2.17", "Ca 1.59 -2.03 0.59", "F 2.61 -0.30 -0.75", "Ca -2.10 1.62 0.93", "F -0.14 -2.94 -0.77", "F 2.33 -0.34 1.95", "Ca 1.26 1.26 -2.56", "Ca -1.60 -1.66 -2.40", "F -0.11 -2.71 1.92", "F -0.44 2.81 1.79", "F 2.33 2.51 -0.93", "Ca 1.08 1.20 3.33", "F -3.29 0.00 1.83", "F -0.28 -0.08 -3.86", "F 2.37 2.47 1.85", "Ca -1.64 -1.50 3.33", "Ca 3.82 1.17 0.52", "F -3.03 2.58 -0.82", "F -2.96 -2.73 -0.88", "Ca 1.14 3.98 0.58", "F 2.68 -3.10 -0.93", "F -0.27 2.64 -3.46", "F 2.55 -0.17 -3.63", "F -2.91 -2.80 1.88", "F -3.00 -0.13 -3.35"]}, "notes_on_the_results": {"doubts": ["r²SCAN's barrier changed by -0.34 eV from the smaller supercell to the larger, so it may not be converged in the cell's size."]}, "warnings_in_any_run_including_those_set_aside": {"cutoff_below_recommended": "The cutoff of 420 eV is below the recommended 500 eV.", "neb_end_point": "The first end point is at least 0.971 eV higher than another geometry on the same side of the energy maximum, so the barrier from this end point is underestimated."}, "run_times": ["a first look at one charge, with several r²SCAN relaxations side by side, in our DFT code (82 atoms): 71 s on 16 vCPUs (AMD EPYC).", "a stretch of the search, which is many r²SCAN relaxations and elastic bands, in our DFT code, 5 runs (82 to 325 atoms): 3,108 to 6,724 s each on 16 vCPUs (AMD EPYC).", "r²SCAN single point, in our DFT code, 2 runs (82 atoms): 18 to 20 s each on 16 vCPUs (AMD EPYC).", "r²SCAN single point, at the higher cutoff and on the finer mesh, in our DFT code, 6 runs (325 atoms): 164 to 196 s each on 16 vCPUs (AMD EPYC).", "relaxations in r²SCAN and then in HSE06, in our DFT code (82 atoms): 78 s on 16 vCPUs (AMD EPYC).", "elastic bands in r²SCAN and then in HSE06, with their ends' relaxations, in our DFT code, 5 runs (82 atoms): 321 to 539 s each on 16 vCPUs (AMD EPYC).", "HSE06 single point, in our DFT code (82 atoms): 50 s on 16 vCPUs (AMD EPYC).", "r²SCAN single points that test a closed shell against spin-polarised states, in our DFT code, 3 runs (82 to 325 atoms): 43 to 343 s each on 16 vCPUs (AMD EPYC)."]}